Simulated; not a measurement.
{"formula": "PoO(SeO3)", "space_group": "Ima2", "property": "electric field gradients and quadrupole couplings", "method": {"name": "r²SCAN", "program": "dft", "known_error": "In our tests on 74 crystals, 83 quadrupole couplings of various elements lay typically 10% from the measured ones, and within 25% four times in five, though small ones can be far off."}, "notes": ["The gradients are for atoms at rest. Vzz is the tensor's principal value of largest size. A coupling is the size of eQVzz/h, for the isotope's tabulated quadrupole moment Q (Stone, IAEA, INDC(NDS)-0833, 2021). A site's number counts its element's sites in the structure's order.", "Spin–orbit coupling is left out, which can move the gradients at and beside Po. In our tests it moved some heavy elements' by next to nothing, and Bi's in Bi₂Se₃ by over half.", "We haven't compared a gradient at Po with measurement, so the known error doesn't cover it.", "The remaining notes are on the crystal's structure and ground state.", "Rough estimates, from structures that learned potentials relaxed, put some other structures of this formula higher, and DFT didn't calculate them.", "Nearly all the compounds of Po from which the hull is built are copies of like elements' compounds, so a missing competing phase is likelier than usual.", "Without spin–orbit coupling, the gap in r²SCAN of a compound of Pb, Bi or Po can be far wider than the real one, as it is in PbTe and Bi₂Te₃.", "With spin–orbit coupling a gap in r²SCAN is usually too narrow, so it needn't be nearer the real one than the gap without."], "caution": "Some of these results are doubtful; see the notes after them.", "structure": {"cell": {"a": 6.96, "b": 12.846, "c": 4.199}, "sites": [["Po", "4b", 0.25, 0.1346, 0], ["Se", "4b", 0.25, 0.6293, 0.2281], ["O", "4b", 0.25, 0.1985, 0.5466], ["O", "4b", 0.25, 0.5022, 0.1263], ["O", "8c", 0.0682, 0.6347, 0.5061]], "relaxed_in": "r²SCAN", "starting_structure": "a guess, made by putting other elements into another crystal's structure, with its cell estimated from like compounds, by learned potentials and a fit to DFT's volumes"}, "values": {"sites": {"Po": {"Vzz_1e21_V_per_m2": -58.1, "asymmetry": 0.36}, "Se": {"Vzz_1e21_V_per_m2": -36.0, "asymmetry": 0.05}, "O1": {"Vzz_1e21_V_per_m2": -8.42, "asymmetry": 0.99, "isotope": "17O", "quadrupole_coupling_size_MHz": 5.21, "highest_NQR_line_MHz": 1.38}, "O2": {"Vzz_1e21_V_per_m2": 13.4, "asymmetry": 0.27, "Vzz_axis": "towards a neighbouring Se", "isotope": "17O", "quadrupole_coupling_size_MHz": 8.27, "highest_NQR_line_MHz": 2.45}, "O3": {"Vzz_1e21_V_per_m2": 14.7, "asymmetry": 0.31, "Vzz_axis": "towards a neighbouring Se", "isotope": "17O", "quadrupole_coupling_size_MHz": 9.08, "highest_NQR_line_MHz": 2.67}}}, "ground_state": {"method": "r²SCAN", "program": "dft", "energy_above_hull_meV_per_atom": 0, "magnetic_order": "none"}, "notes_on_the_results": {"notes": ["By Löwdin's projections, O1's p orbital along the axis of Vzz holds 1.87 electrons, and the two across it 1.59 each on average; O2's p orbital along the axis of Vzz holds 1.40 electrons, and the two across it 1.79 each on average; O3's p orbital along the axis of Vzz holds 1.39 electrons, and the two across it 1.81 each on average. These counts move charge from anions to cations, so they compare only between sites with like neighbours, and to about 0.03 electron. In our tests such counts followed large changes of a gradient, but not always those of about 10%.", "Where the asymmetry is near 1, Vzz's sign and axis say little."]}, "run_times": {"this_property": ["r²SCAN single point with electric field gradients (12 atoms, 243 k-points): 34 s on 4 vCPUs (Intel Xeon).", "r²SCAN single point (12 atoms, 243 k-points): 49 s on 4 vCPUs (Intel Xeon).", "Together these used 5.5 vCPU-minutes."]}}